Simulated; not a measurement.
{"formula": "BiOF", "space_group": "P4/nmm", "property": "refractive index and optical absorption", "method": {"name": "r²SCAN with spin–orbit coupling, by independent particles, with the shift that would give HSE06's gap without the coupling, and without excitons, local fields or phonons", "program": "dft", "known_error": "In our tests it missed 15 measured gaps of compounds of Tl, Pb or Bi by 0.4 eV on average, mostly too low, and eight refractive indices were 4% too high."}, "notes": ["Each transition is smeared by 0.1 eV, which limits how well an onset is placed.", "The remaining notes are on the crystal's structure and ground state.", "A crystal with this formula and space group has been made, but this one began from another, predicted structure, and needn't have the same arrangement of atoms.", "With spin–orbit coupling a gap in r²SCAN is usually too narrow, so it needn't be nearer the real one than the gap without."], "values": {"refractive_index_at_long_wavelengths": 2.18, "electronic_permittivity": 4.77, "refractive_index_at_589_nm": 2.26, "refractive_index_at_589_nm_by_polarisation": {"across c": 2.31, "along c": 2.18}, "birefringence_at_long_wavelengths": 0.111, "birefringence_at_589_nm": 0.129, "abbe_number": 20, "onset_of_direct_absorption_at_1_per_μm_eV": 4.0, "onset_above_band_gap_eV": 0.64, "onset_of_direct_absorption_at_10_per_μm_eV": 4.73, "direct_absorption_at_589_nm_per_μm": 0, "efficiency_of_an_ideal_solar_cell_0.5_μm_thick_by_direct_absorption_percent": 0.1}, "measured": ["Measured: refractive index 2.213 (zavaritskite, at 589 nm).", "Measured: refractive index 2.213 (zavaritskite, at 589 nm, in the basal plane)."], "structure": {"origin_choice": 2, "cell": {"a": 3.979, "c": 5.764}, "sites": [["Bi", "2c", 0.25, 0.25, 0.2152], ["O", "2a", 0.75, 0.25, 0], ["F", "2b", 0.75, 0.25, 0.5]], "relaxed_in": "r²SCAN", "starting_structure": "a calculated one from the Open Quantum Materials Database"}, "ground_state": {"method": "r²SCAN", "program": "dft", "energy_above_hull_meV_per_atom": 23, "magnetic_order": "none"}, "notes_on_the_results": {"notes": ["Every transition is moved up by 0.78 eV, which without the coupling would make the least direct gap 4.27 eV, as in HSE06. The coupling narrows r²SCAN's least direct gap by 0.46 eV, to 3.03 eV, which the shift makes 3.81 eV. It narrows r²SCAN's band gap by 0.48 eV, and the same change turns the 3.83 eV in HSE06 into 3.35 eV.", "Some polarisation reaches 1 per μm at 3.89 eV, and at 4.08 eV all of them do, a spread of 0.19 eV. By axis, it is first reached at 4.08 eV across c and 3.89 eV along c.", "Up to 11 eV, the mean ε₂, smoothed by 0.1 eV, has peaks of 9.3 at 5.3 eV, 6.7 at 7.4 eV, 6.1 at 8.8 eV and 5.0 at 10.4 eV.", "Without the coupling, by the same functional and shift, absorption would reach 1 per μm at 4.62 eV, which is 0.79 eV above its band gap of 3.83 eV; the spread between polarisations would be 0.59 eV; the index at 589 nm would be 2.18; the Abbe number would be 26.5; a film's efficiency would be 0.0%.", "The remaining notes are on the crystal's structure and ground state.", "The crystal lies 23 meV per atom above another structure of this formula, one built by analogy with a form of ScOF, in space group Pbcm.", "Without spin–orbit coupling, a wide gap in r²SCAN of an oxide of Bi is typically within about 10% of the measured edge of absorption."]}, "run_times": {"this_property": ["r²SCAN single point, 2 runs (6 atoms): 5 s (96 k-points) and 7 s (392 k-points) on 4 vCPUs (AMD EPYC).", "HSE06 single point with band energies (6 atoms, 64 k-points, bands at 3 k-points): 10 s on 16 vCPUs (AMD EPYC).", "r²SCAN+SOC single point with band energies (6 atoms, 96 k-points, with a search for the band edges over many further k-points): 5 s on 16 vCPUs (AMD EPYC).", "r²SCAN+SOC single point with independent-particle optics (6 atoms, 245 k-points, 52,920-point k-mesh for the optics, 96 bands): 11 min on 16 vCPUs (AMD EPYC).", "r²SCAN single point with independent-particle optics (6 atoms, 245 k-points, 52,920-point k-mesh for the optics, 48 bands): 77 s on 16 vCPUs (AMD EPYC).", "r²SCAN single point with independent-particle optics (6 atoms, 245 k-points, 48 bands, k·p interpolation between the k-points): 20 s on 4 vCPUs (AMD EPYC).", "Together these used 3.5 vCPU-hours."]}}